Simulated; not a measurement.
{"series": "A molecule breaks one of a surface atom's bonds (the etchant: HF; the surface: α-cristobalite SiO₂(101) with 4.9 single silanols per nm²; the site: 1; the bond: to *O (a back bond); the atom's end groups: (CH₃); the atom's bonds to the solid: 3)", "what_changes": "the proton's relay", "about": "These values are gathered from the members' own records, and the series may have further members that aren't given here. A pair of members is compared in the methods that have both. The methods disagree on it if two put it in opposite orders, each by more than any stated margin, and it's otherwise too close to tell if one is within that margin. Signs are counted likewise. A percentage is null where the mean size is within the margin. Agreement between methods doesn't show that they're right.", "quantities": [{"quantity": "the barrier from the lowest earlier minimum on the surface to the saddle, in eV", "methods_and_checks": ["Plane-wave PAW DFT on slabs in VASP 6.6.1, with no zero-point terms. A learned potential proposed the structures, r²SCAN+rVV10 converged them, and any other method is a single point on those. Where 17 saddles from the same search were set against experiments, mostly for small molecules on silicon and metals, r²SCAN+rVV10's energy from the gas was off by 0.38 eV on average (70% of their mean size), and too low in 16. Against seven measured activation energies of eliminations from silanes, halodisilanes and germanes in the gas, r²SCAN+rVV10 with zero-point terms was off by 0.18 eV on average (8%), and missed our mark on the changes between like reactions (0.28 eV off, or about 100% of their mean size). On those molecules ωB97M-V (7%) and CCSD(T) (5%) met our marks. The highest step of one atom's removal didn't predict the measured activation energies of eight whole etches of Si and SiO₂, and missed our mark. Three of those, all by halogens or their atoms, had a stage for which no path to a stable product was found, and the other five were off by 0.8 eV on average (about 80%). These checks, and any counts of repeated searches, are from calculations in our DFT code, another code. The quickest 26 of 28 steps that were searched afresh in both codes had the same sort of outcome, though in one a search found only a part of the path. Their r²SCAN+rVV10 barriers and other energies differed by a mean 0.018 eV (under 2%), and by at most 0.05 eV but for two reaction energies (0.13 and 0.28 eV), whose searches probably found different products. The other 2 weren't compared. RPBE has no dispersion term, so can put a state that dispersion binds, as it does a large adsorbed molecule, far too high. The methods' agreement is therefore also counted without it. A value “on a cluster” is a hybrid's on the slab, corrected to the named method on a cluster that is cut from it, and so isn't independent of that hybrid's."], "members": [{"member": "H₂O", "r²SCAN+rVV10": 1.61, "CCSD(T) on a cluster": 1.61, "HSE06-D3(BJ)": 1.7, "rev-vdW-DF2": 1.68, "RPBE": 1.95, "ωB97M-V on a cluster": 1.57}, {"member": "none", "r²SCAN+rVV10": 1.57, "CCSD(T) on a cluster": 1.73, "HSE06-D3(BJ)": 1.64, "rev-vdW-DF2": 1.5, "RPBE": 1.66, "ωB97M-V on a cluster": 1.62}], "agreement": {"margin": 0.03, "all methods but CCSD(T) on a cluster and RPBE and ωB97M-V on a cluster": {"on_each_member's_sign": {"agree": 2, "disagree": 0}, "on_each_pair's_order": {"agree": 1, "disagree": 0}}, "all methods": {"on_each_member's_sign": {"agree": 2, "disagree": 0}, "on_each_pair's_order": {"agree": 0, "disagree": 1}}, "HSE06-D3(BJ) against r²SCAN+rVV10": {"on_each_member's_sign": {"agree": 2, "disagree": 0}, "on_each_pair's_order": {"agree": 1, "disagree": 0}, "mean_difference": 0.08, "mean_absolute_difference_as_percent_of_the_mean_size": 5.0, "mean_absolute_difference_in_changes_between_members_as_percent_of_their_mean_size": 50.0}, "rev-vdW-DF2 against r²SCAN+rVV10": {"on_each_member's_sign": {"agree": 2, "disagree": 0}, "on_each_pair's_order": {"agree": 1, "disagree": 0}, "mean_difference": 0.0, "mean_absolute_difference_as_percent_of_the_mean_size": 4.4, "mean_absolute_difference_in_changes_between_members_as_percent_of_their_mean_size": 350.0}, "CCSD(T) on a cluster against r²SCAN+rVV10": {"on_each_member's_sign": {"agree": 2, "disagree": 0}, "on_each_pair's_order": {"agree": 0, "disagree": 1}, "mean_difference": 0.08, "mean_absolute_difference_as_percent_of_the_mean_size": 5.0, "mean_absolute_difference_in_changes_between_members_as_percent_of_their_mean_size": 400.0}, "RPBE against r²SCAN+rVV10": {"on_each_member's_sign": {"agree": 2, "disagree": 0}, "on_each_pair's_order": {"agree": 1, "disagree": 0}, "mean_difference": 0.215, "mean_absolute_difference_as_percent_of_the_mean_size": 13.5, "mean_absolute_difference_in_changes_between_members_as_percent_of_their_mean_size": 625.0}, "ωB97M-V on a cluster against r²SCAN+rVV10": {"on_each_member's_sign": {"agree": 2, "disagree": 0}, "on_each_pair's_order": {"agree": 0, "disagree": 1}, "mean_difference": 0.005, "mean_absolute_difference_as_percent_of_the_mean_size": 2.8, "mean_absolute_difference_in_changes_between_members_as_percent_of_their_mean_size": 225.0}}}, {"quantity": "the largest rise on the whole way from the reactants to the products, any desorption included, in eV", "methods_and_checks": ["Plane-wave PAW DFT on slabs in VASP 6.6.1, with no zero-point terms. A learned potential proposed the structures, r²SCAN+rVV10 converged them, and any other method is a single point on those. Where 17 saddles from the same search were set against experiments, mostly for small molecules on silicon and metals, r²SCAN+rVV10's energy from the gas was off by 0.38 eV on average (70% of their mean size), and too low in 16. Against seven measured activation energies of eliminations from silanes, halodisilanes and germanes in the gas, r²SCAN+rVV10 with zero-point terms was off by 0.18 eV on average (8%), and missed our mark on the changes between like reactions (0.28 eV off, or about 100% of their mean size). On those molecules ωB97M-V (7%) and CCSD(T) (5%) met our marks. The highest step of one atom's removal didn't predict the measured activation energies of eight whole etches of Si and SiO₂, and missed our mark. Three of those, all by halogens or their atoms, had a stage for which no path to a stable product was found, and the other five were off by 0.8 eV on average (about 80%). These checks, and any counts of repeated searches, are from calculations in our DFT code, another code. The quickest 26 of 28 steps that were searched afresh in both codes had the same sort of outcome, though in one a search found only a part of the path. Their r²SCAN+rVV10 barriers and other energies differed by a mean 0.018 eV (under 2%), and by at most 0.05 eV but for two reaction energies (0.13 and 0.28 eV), whose searches probably found different products. The other 2 weren't compared. RPBE has no dispersion term, so can put a state that dispersion binds, as it does a large adsorbed molecule, far too high. The methods' agreement is therefore also counted without it. A value “on a cluster” is a hybrid's on the slab, corrected to the named method on a cluster that is cut from it, and so isn't independent of that hybrid's."], "members": [{"member": "H₂O", "note": "It includes the relay's own desorption. In r²SCAN+rVV10 its surface after the step lies 1.01 eV above the lowest product found, so a better way to the gas may need up to that much less.", "r²SCAN+rVV10": 1.95, "CCSD(T) on a cluster": 1.89, "HSE06-D3(BJ)": 1.98, "rev-vdW-DF2": 2.02, "RPBE": 2.01, "ωB97M-V on a cluster": 1.92}, {"member": "none", "r²SCAN+rVV10": 1.57, "CCSD(T) on a cluster": 1.73, "HSE06-D3(BJ)": 1.64, "rev-vdW-DF2": 1.5, "RPBE": 1.66, "ωB97M-V on a cluster": 1.62}], "agreement": {"margin": 0.03, "all methods but CCSD(T) on a cluster and RPBE and ωB97M-V on a cluster": {"on_each_member's_sign": {"agree": 2, "disagree": 0}, "on_each_pair's_order": {"agree": 1, "disagree": 0}}, "all methods": {"on_each_member's_sign": {"agree": 2, "disagree": 0}, "on_each_pair's_order": {"agree": 1, "disagree": 0}}, "HSE06-D3(BJ) against r²SCAN+rVV10": {"on_each_member's_sign": {"agree": 2, "disagree": 0}, "on_each_pair's_order": {"agree": 1, "disagree": 0}, "mean_difference": 0.05, "mean_absolute_difference_as_percent_of_the_mean_size": 2.8, "mean_absolute_difference_in_changes_between_members_as_percent_of_their_mean_size": 10.5}, "rev-vdW-DF2 against r²SCAN+rVV10": {"on_each_member's_sign": {"agree": 2, "disagree": 0}, "on_each_pair's_order": {"agree": 1, "disagree": 0}, "mean_difference": 0.0, "mean_absolute_difference_as_percent_of_the_mean_size": 4.0, "mean_absolute_difference_in_changes_between_members_as_percent_of_their_mean_size": 36.8}, "CCSD(T) on a cluster against r²SCAN+rVV10": {"on_each_member's_sign": {"agree": 2, "disagree": 0}, "on_each_pair's_order": {"agree": 1, "disagree": 0}, "mean_difference": 0.05, "mean_absolute_difference_as_percent_of_the_mean_size": 6.2, "mean_absolute_difference_in_changes_between_members_as_percent_of_their_mean_size": 57.9}, "RPBE against r²SCAN+rVV10": {"on_each_member's_sign": {"agree": 2, "disagree": 0}, "on_each_pair's_order": {"agree": 1, "disagree": 0}, "mean_difference": 0.075, "mean_absolute_difference_as_percent_of_the_mean_size": 4.3, "mean_absolute_difference_in_changes_between_members_as_percent_of_their_mean_size": 7.9}, "ωB97M-V on a cluster against r²SCAN+rVV10": {"on_each_member's_sign": {"agree": 2, "disagree": 0}, "on_each_pair's_order": {"agree": 1, "disagree": 0}, "mean_difference": 0.01, "mean_absolute_difference_as_percent_of_the_mean_size": 2.3, "mean_absolute_difference_in_changes_between_members_as_percent_of_their_mean_size": 21.1}}}, {"quantity": "the saddle's energy from the gas, in eV", "methods_and_checks": ["Plane-wave PAW DFT on slabs in VASP 6.6.1, with no zero-point terms. A learned potential proposed the structures, r²SCAN+rVV10 converged them, and any other method is a single point on those. Where 17 saddles from the same search were set against experiments, mostly for small molecules on silicon and metals, r²SCAN+rVV10's energy from the gas was off by 0.38 eV on average (70% of their mean size), and too low in 16. Against seven measured activation energies of eliminations from silanes, halodisilanes and germanes in the gas, r²SCAN+rVV10 with zero-point terms was off by 0.18 eV on average (8%), and missed our mark on the changes between like reactions (0.28 eV off, or about 100% of their mean size). On those molecules ωB97M-V (7%) and CCSD(T) (5%) met our marks. The highest step of one atom's removal didn't predict the measured activation energies of eight whole etches of Si and SiO₂, and missed our mark. Three of those, all by halogens or their atoms, had a stage for which no path to a stable product was found, and the other five were off by 0.8 eV on average (about 80%). These checks, and any counts of repeated searches, are from calculations in our DFT code, another code. The quickest 26 of 28 steps that were searched afresh in both codes had the same sort of outcome, though in one a search found only a part of the path. Their r²SCAN+rVV10 barriers and other energies differed by a mean 0.018 eV (under 2%), and by at most 0.05 eV but for two reaction energies (0.13 and 0.28 eV), whose searches probably found different products. The other 2 weren't compared. RPBE has no dispersion term, so can put a state that dispersion binds, as it does a large adsorbed molecule, far too high. The methods' agreement is therefore also counted without it. A value “on a cluster” is a hybrid's on the slab, corrected to the named method on a cluster that is cut from it, and so isn't independent of that hybrid's."], "members": [{"member": "H₂O", "r²SCAN+rVV10": 0.19, "CCSD(T) on a cluster": 0.42, "HSE06-D3(BJ)": 0.37, "rev-vdW-DF2": 0.36, "RPBE": 1.19, "ωB97M-V on a cluster": 0.31}, {"member": "none", "r²SCAN+rVV10": 0.93, "CCSD(T) on a cluster": 1.16, "HSE06-D3(BJ)": 1.05, "rev-vdW-DF2": 0.92, "RPBE": 1.34, "ωB97M-V on a cluster": 1.03}], "agreement": {"margin": 0.03, "all methods but CCSD(T) on a cluster and RPBE and ωB97M-V on a cluster": {"on_each_member's_sign": {"agree": 2, "disagree": 0}, "on_each_pair's_order": {"agree": 1, "disagree": 0}}, "all methods": {"on_each_member's_sign": {"agree": 2, "disagree": 0}, "on_each_pair's_order": {"agree": 1, "disagree": 0}}, "HSE06-D3(BJ) against r²SCAN+rVV10": {"on_each_member's_sign": {"agree": 2, "disagree": 0}, "on_each_pair's_order": {"agree": 1, "disagree": 0}, "mean_difference": 0.15, "mean_absolute_difference_as_percent_of_the_mean_size": 26.8, "mean_absolute_difference_in_changes_between_members_as_percent_of_their_mean_size": 8.1}, "rev-vdW-DF2 against r²SCAN+rVV10": {"on_each_member's_sign": {"agree": 2, "disagree": 0}, "on_each_pair's_order": {"agree": 1, "disagree": 0}, "mean_difference": 0.08, "mean_absolute_difference_as_percent_of_the_mean_size": 16.1, "mean_absolute_difference_in_changes_between_members_as_percent_of_their_mean_size": 24.3}, "CCSD(T) on a cluster against r²SCAN+rVV10": {"on_each_member's_sign": {"agree": 2, "disagree": 0}, "on_each_pair's_order": {"agree": 1, "disagree": 0}, "mean_difference": 0.23, "mean_absolute_difference_as_percent_of_the_mean_size": 41.1, "mean_absolute_difference_in_changes_between_members_as_percent_of_their_mean_size": 0.0}, "RPBE against r²SCAN+rVV10": {"on_each_member's_sign": {"agree": 2, "disagree": 0}, "on_each_pair's_order": {"agree": 1, "disagree": 0}, "mean_difference": 0.705, "mean_absolute_difference_as_percent_of_the_mean_size": 125.9, "mean_absolute_difference_in_changes_between_members_as_percent_of_their_mean_size": 79.7}, "ωB97M-V on a cluster against r²SCAN+rVV10": {"on_each_member's_sign": {"agree": 2, "disagree": 0}, "on_each_pair's_order": {"agree": 1, "disagree": 0}, "mean_difference": 0.11, "mean_absolute_difference_as_percent_of_the_mean_size": 19.6, "mean_absolute_difference_in_changes_between_members_as_percent_of_their_mean_size": 2.7}}}, {"quantity": "the adsorption energy, in eV", "methods_and_checks": ["Plane-wave PAW DFT on slabs in VASP 6.6.1, with no zero-point terms. A learned potential proposed the structures, r²SCAN+rVV10 converged them, and any other method is a single point on those. Where 17 saddles from the same search were set against experiments, mostly for small molecules on silicon and metals, r²SCAN+rVV10's energy from the gas was off by 0.38 eV on average (70% of their mean size), and too low in 16. Against seven measured activation energies of eliminations from silanes, halodisilanes and germanes in the gas, r²SCAN+rVV10 with zero-point terms was off by 0.18 eV on average (8%), and missed our mark on the changes between like reactions (0.28 eV off, or about 100% of their mean size). On those molecules ωB97M-V (7%) and CCSD(T) (5%) met our marks. The highest step of one atom's removal didn't predict the measured activation energies of eight whole etches of Si and SiO₂, and missed our mark. Three of those, all by halogens or their atoms, had a stage for which no path to a stable product was found, and the other five were off by 0.8 eV on average (about 80%). These checks, and any counts of repeated searches, are from calculations in our DFT code, another code. The quickest 26 of 28 steps that were searched afresh in both codes had the same sort of outcome, though in one a search found only a part of the path. Their r²SCAN+rVV10 barriers and other energies differed by a mean 0.018 eV (under 2%), and by at most 0.05 eV but for two reaction energies (0.13 and 0.28 eV), whose searches probably found different products. The other 2 weren't compared. RPBE has no dispersion term, so can put a state that dispersion binds, as it does a large adsorbed molecule, far too high. The methods' agreement is therefore also counted without it. A value “on a cluster” is a hybrid's on the slab, corrected to the named method on a cluster that is cut from it, and so isn't independent of that hybrid's."], "members": [{"member": "H₂O", "r²SCAN+rVV10": -1.42, "CCSD(T) on a cluster": -1.2, "HSE06-D3(BJ)": -1.33, "rev-vdW-DF2": -1.32, "RPBE": -0.76, "ωB97M-V on a cluster": -1.26}, {"member": "none", "r²SCAN+rVV10": -0.64, "CCSD(T) on a cluster": -0.57, "HSE06-D3(BJ)": -0.59, "rev-vdW-DF2": -0.58, "RPBE": -0.32, "ωB97M-V on a cluster": -0.59}], "agreement": {"margin": 0.03, "all methods but CCSD(T) on a cluster and RPBE and ωB97M-V on a cluster": {"on_each_member's_sign": {"agree": 2, "disagree": 0}, "on_each_pair's_order": {"agree": 1, "disagree": 0}}, "all methods": {"on_each_member's_sign": {"agree": 2, "disagree": 0}, "on_each_pair's_order": {"agree": 1, "disagree": 0}}, "HSE06-D3(BJ) against r²SCAN+rVV10": {"on_each_member's_sign": {"agree": 2, "disagree": 0}, "on_each_pair's_order": {"agree": 1, "disagree": 0}, "mean_difference": 0.07, "mean_absolute_difference_as_percent_of_the_mean_size": 6.8, "mean_absolute_difference_in_changes_between_members_as_percent_of_their_mean_size": 5.1}, "rev-vdW-DF2 against r²SCAN+rVV10": {"on_each_member's_sign": {"agree": 2, "disagree": 0}, "on_each_pair's_order": {"agree": 1, "disagree": 0}, "mean_difference": 0.08, "mean_absolute_difference_as_percent_of_the_mean_size": 7.8, "mean_absolute_difference_in_changes_between_members_as_percent_of_their_mean_size": 5.1}, "CCSD(T) on a cluster against r²SCAN+rVV10": {"on_each_member's_sign": {"agree": 2, "disagree": 0}, "on_each_pair's_order": {"agree": 1, "disagree": 0}, "mean_difference": 0.145, "mean_absolute_difference_as_percent_of_the_mean_size": 14.1, "mean_absolute_difference_in_changes_between_members_as_percent_of_their_mean_size": 19.2}, "RPBE against r²SCAN+rVV10": {"on_each_member's_sign": {"agree": 2, "disagree": 0}, "on_each_pair's_order": {"agree": 1, "disagree": 0}, "mean_difference": 0.49, "mean_absolute_difference_as_percent_of_the_mean_size": 47.6, "mean_absolute_difference_in_changes_between_members_as_percent_of_their_mean_size": 43.6}, "ωB97M-V on a cluster against r²SCAN+rVV10": {"on_each_member's_sign": {"agree": 2, "disagree": 0}, "on_each_pair's_order": {"agree": 1, "disagree": 0}, "mean_difference": 0.105, "mean_absolute_difference_as_percent_of_the_mean_size": 10.2, "mean_absolute_difference_in_changes_between_members_as_percent_of_their_mean_size": 14.1}}}, {"quantity": "the reaction energy, in eV", "methods_and_checks": ["Plane-wave PAW DFT on slabs in VASP 6.6.1, with no zero-point terms. A learned potential proposed the structures, r²SCAN+rVV10 converged them, and any other method is a single point on those. Where 17 saddles from the same search were set against experiments, mostly for small molecules on silicon and metals, r²SCAN+rVV10's energy from the gas was off by 0.38 eV on average (70% of their mean size), and too low in 16. Against seven measured activation energies of eliminations from silanes, halodisilanes and germanes in the gas, r²SCAN+rVV10 with zero-point terms was off by 0.18 eV on average (8%), and missed our mark on the changes between like reactions (0.28 eV off, or about 100% of their mean size). On those molecules ωB97M-V (7%) and CCSD(T) (5%) met our marks. The highest step of one atom's removal didn't predict the measured activation energies of eight whole etches of Si and SiO₂, and missed our mark. Three of those, all by halogens or their atoms, had a stage for which no path to a stable product was found, and the other five were off by 0.8 eV on average (about 80%). These checks, and any counts of repeated searches, are from calculations in our DFT code, another code. The quickest 26 of 28 steps that were searched afresh in both codes had the same sort of outcome, though in one a search found only a part of the path. Their r²SCAN+rVV10 barriers and other energies differed by a mean 0.018 eV (under 2%), and by at most 0.05 eV but for two reaction energies (0.13 and 0.28 eV), whose searches probably found different products. The other 2 weren't compared. RPBE has no dispersion term, so can put a state that dispersion binds, as it does a large adsorbed molecule, far too high. The methods' agreement is therefore also counted without it. A value “on a cluster” is a hybrid's on the slab, corrected to the named method on a cluster that is cut from it, and so isn't independent of that hybrid's. A relay comes back unchanged, so it can't change this energy. Any differences here only show which forms of the surface and the product each case's search found."], "members": [{"member": "H₂O", "note": "It's to the lowest product found, which is at another bond or site than the path. The path's own is +0.53 eV in r²SCAN+rVV10.", "r²SCAN+rVV10": -0.48, "HSE06-D3(BJ)": -0.34, "rev-vdW-DF2": -0.38, "RPBE": -0.06}, {"member": "none", "note": "It's to the lowest product found, which is at another bond or site than the path. The path's own is +0.42 eV in r²SCAN+rVV10.", "r²SCAN+rVV10": -0.47, "HSE06-D3(BJ)": -0.32, "rev-vdW-DF2": -0.37, "RPBE": -0.05}], "agreement": {"margin": 0.03, "all methods but RPBE": {"on_each_member's_sign": {"agree": 2, "disagree": 0}, "on_each_pair's_order": {"agree": 0, "disagree": 0, "too_close_to_tell": 1}}, "all methods": {"on_each_member's_sign": {"agree": 2, "disagree": 0}, "on_each_pair's_order": {"agree": 0, "disagree": 0, "too_close_to_tell": 1}}, "HSE06-D3(BJ) against r²SCAN+rVV10": {"on_each_member's_sign": {"agree": 2, "disagree": 0}, "on_each_pair's_order": {"agree": 0, "disagree": 0, "too_close_to_tell": 1}, "mean_difference": 0.145, "mean_absolute_difference_as_percent_of_the_mean_size": 30.5, "mean_absolute_difference_in_changes_between_members_as_percent_of_their_mean_size": null}, "rev-vdW-DF2 against r²SCAN+rVV10": {"on_each_member's_sign": {"agree": 2, "disagree": 0}, "on_each_pair's_order": {"agree": 0, "disagree": 0, "too_close_to_tell": 1}, "mean_difference": 0.1, "mean_absolute_difference_as_percent_of_the_mean_size": 21.1, "mean_absolute_difference_in_changes_between_members_as_percent_of_their_mean_size": null}, "RPBE against r²SCAN+rVV10": {"on_each_member's_sign": {"agree": 2, "disagree": 0}, "on_each_pair's_order": {"agree": 0, "disagree": 0, "too_close_to_tell": 1}, "mean_difference": 0.42, "mean_absolute_difference_as_percent_of_the_mean_size": 88.4, "mean_absolute_difference_in_changes_between_members_as_percent_of_their_mean_size": null}}}]}